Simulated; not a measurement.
{"formula": "Ba2MgWO6", "space_group": "Fm-3m", "property": "point defect", "of": {"defect": "Nb on W's site"}, "method": {"name": "HSE06 supercell at one k-point, with the atoms held where r²SCAN left them after a search in PBEsol, and corrected for its size", "program": "VASP 6.6.1, with our DFT code for the band gap and the permittivities, and pydefect 0.10.1 for the correction", "known_error": "Only two deep acceptors' levels were checked, which were 0.06 and 0.13 eV deeper than measured; it binds localised holes less deeply than our study in r²SCAN, by up to 2 eV in the widest gaps."}, "notes": ["Charges from +1 to −1 were calculated, in a supercell of 60 atoms whose images lie 9.9 Å apart. There, at one mean-value k-point, away from Γ, VASP relaxed eleven defect structures with PBEsol, and then, with r²SCAN, the best at each charge that the defect held. A relaxation stops, often at its first step in the second functional, once it is predicted to gain under 4 meV more in the first or 8 meV in the second, and that gain is counted. One that runs out of steps may have up to 50 meV left. The size correction (after Kumagai and Oba) uses a static permittivity of 21.", "Where Nb has a partly filled d or f shell, its levels are less sure, since its structures and spins come from semilocal functionals, and a hybrid too can misplace such a shell.", "This Nb has no valence electron left to give once the defect's charge is −1, so at +1 the further holes are on the host's atoms. Only the nearest neighbours are listed, so longer bonds may be left out.", "The remaining notes are on the crystal's structure and ground state.", "In a wide-gap oxide of Ti, V, Nb, Ta, Mo or W, the gap in r²SCAN is typically 0 to 15% below the measured edge of absorption, by our tests."], "caution": "Some of these results are doubtful; see the notes after them.", "values": {"host_band_gap_eV": 4.32, "stable_charges": [1, 0, -1], "further_charges_may_be_stable": true, "transition_levels": [{"charges": "+1/0", "above_valence_band_eV": 0.52, "below_conduction_band_eV": 3.8}, {"charges": "0/-1", "above_valence_band_eV": 0.68, "below_conduction_band_eV": 3.64}]}, "structure": {"cell": {"a": 8.113}, "sites": [["Ba", "8c", 0.25, 0.25, 0.25], ["Mg", "4a", 0, 0, 0], ["W", "4b", 0.5, 0.5, 0.5], ["O", "24e", 0.262, 0, 0]], "relaxed_in": "r²SCAN", "starting_structure": "a measured one from the Crystallography Open Database"}, "ground_state": {"method": "r²SCAN", "program": "our DFT code", "energy_above_hull_meV_per_atom": 0, "magnetic_order": "none"}, "notes_on_the_results": {"notes": ["VASP then ran HSE06 on four of the defect's structures and on the perfect cell, with the atoms held. Those are the states that were stable in r²SCAN or might become so, with any other spin that lay lowest in PBEsol but that neither of the two could hold, and the hybrid hasn't tested any other charge. The valence-band top is the perfect cell's highest level, moved by r²SCAN's step from its k-point to the true top, and the gap of 4.3 eV is HSE06's by our DFT code. These values leave out spin–orbit coupling, which narrows the ground state's gap by 0.03 eV.", "As the Fermi level rises through the gap, the defect's charge goes from +1 to 0, then −1. (+1/0) lies 0.52 eV above the valence-band top and 3.80 eV below the conduction-band bottom. (0/−1) lies 0.68 eV above the valence-band top and 3.64 eV below the conduction-band bottom.", "Counting from the valence-band top, the study from r²SCAN's energies, in the same gap, has (0/−1) at 0.97 eV. That study's energy at a charge of 0 isn't plain r²SCAN's, whose self-interaction tends to spread a carrier. The trapped hole's energy is taken from its orbital, as calculated in the same structure without that carrier.", "At a charge of −1, it has 6 O at 2.02 Å, where W had 6 O at 1.93 Å. At a charge of 0, with one unpaired electron and 68% of the atoms' spin on one O, it has 6 O at 1.91 to 2.20 Å, where W had 6 O at 1.93 Å. At a charge of +1, it has 6 O at 1.89 to 2.12 Å, where W had 6 O at 1.93 Å, and lies 0.3 Å off the site, and 2 O atoms have moved 0.6 to 0.8 Å off their sites, and two O have formed a bond of 1.54 Å.", "With self-interaction taken out, the study in r²SCAN traps a hole 0.97 eV from the valence-band top, at a charge of 0. Methods can differ by half an eV or more on such a carrier, even on one structure.", "No starting structure put a second hole into the first one's distortion, so a state with two may lie lower than any here, which would deepen its level or add one.", "The charge 0 is stable by only 0.08 eV, which is within this method's error, so it may not be stable at all. In the study in r²SCAN, the last hole at a charge of +1 is bound hardly more deeply, if at all, than one that traps itself in the perfect crystal, which gains 0.46 eV with its self-interaction avoided. So it may belong or pass to the host, and that charge may not be stable. In such a compound of W, HSE06's gap may be too wide as well as too narrow, and the levels' depths err with it."]}, "run_times": {"this_property": ["Our DFT code, HSE06 single point (10 atoms, 4×4×4 k-mesh): 11 s on 16 vCPUs (AMD EPYC).", "Our DFT code, r²SCAN single point with band energies (10 atoms, 5×5×5 k-mesh, bands at 4 k-points): 7 s on 4 vCPUs (Intel Xeon Platinum 8488C).", "Our DFT code, r²SCAN DFPT Γ-point phonons, permittivity and Born charges with their ground state (10 atoms, 4×4×4 k-mesh, further k-points of its own for the field's response): 27 s on 4 vCPUs (AMD EPYC).", "pydefect, finite-size charge corrections, 18 runs: 2 to 4 s each on 4 vCPUs (AMD EPYC), summing to 45 s.", "Its runs, timed or not, include those on the perfect crystal, and the semilocal search for the defect's structures."]}}